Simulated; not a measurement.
{"material": "amorphous SiO₂/largely crystalline HfO₂ with an oxide layer of 75% Lu and 25% Sc", "family": "dipole layers between amorphous silica and largely crystalline hafnia", "design": {"dopant": "Sc", "codopant": "Lu", "share": 75}, "added_cations_1e14_per_cm2": {"Lu": 5.44, "Sc": 1.81}, "method": "Learned potentials made this structure. NEP89 quenched the two films, and PET-MAD relaxed them, and then, with every mass set to 25 u, melted the middle of the stack at 5000 K, held it at 3200 K for 4.5 ps, cooled it to 1400 K in 9 ps and then to 100 K, and relaxed it. r²SCAN in our DFT code at 500 eV (PAW, Γ point, dipole correction) then relaxed it for up to 12 steps, towards 0.12 eV/Å. Atoms tagged 0 stayed where the potentials put them, and those tagged 2 moved as one body. The undoped stacks' and crystalline oxides' values were calculated beforehand in our DFT code, with the same PAW files. A threshold shift is the vacuum step of a blank, which is the same stack with a layer of HfO₂, less this stack's.", "check_against_measurements": {"summary": "This method missed its check against measured shifts twice. At first, against the stack with no layer, only three of La, Al, Y, Mg and Sc had the right sign, where four were asked. The blank was brought in after that, and Ti, Ta, Sr and three lanthanides were tried, the last with Y standing in for them in the melt. Differences between layers were then 0.32 V off (root mean square), where 0.25 was allowed and predicting no change gives 0.44. Against the blank, ten of the 11 shifts were too negative, and two of the three measured as positive weren't reproduced. The most negative shift was about twice the largest reported for it, and for the four new elements with negative measured shifts, differences were no better than predicting none. So the check supports a large change's direction, and not its size. Most measured doses are unknown, and two values are inferred from abstracts. The other elements, and the gap, thickness and energy, are unchecked.", "properties": {"threshold shift": {"bar": "missed, with differences between layers 0.32 V off, where 0.25 was allowed and predicting no change gives 0.44, and two of three measured positive shifts not reproduced", "least_change_taken_as_resolved": "0.75 V"}}}, "limits": "There is no silicon channel, gate metal or fixed charge, and the layer was put at the interface by hand. The potentials have no explicit long-range electrostatics. PET-MAD's energies favour large dipoles more than r²SCAN's do, so it probably exaggerates differences between layers. The slab's free faces can set its gap. The melt's height is fixed by an assumed volume for each oxide, which the added thickness mostly repeats.", "zero_of_the_shifts": "The blank only adds HfO₂ to HfO₂, which should shift nothing, yet its vacuum step lies 0.26 ± 0.05 V from that of the stack with no layer, for an unknown cause. So the zero of these shifts is unsure by about that much, and those from the blank were mostly more negative than the measured ones. This layer's mean shift is negative from the blank and positive from the stack with no layer, so the calculation doesn't show which way it moves a threshold.", "cells": 124, "threshold_shift_V": {"mean": -0.256, "standard_error": 0.078}, "added_thickness_angstrom": {"mean": 2.393, "standard_error": 0.023}, "slab_gap_r2SCAN_plus_HSE06_opening_eV": {"mean": 4.895, "standard_error": 0.043}, "energy_per_cation_from_crystalline_oxide_eV": {"mean": 0.218, "standard_error": 0.033}, "single_cells_shifts_V": [0.4, -0.46, -0.29, 0.38, -0.19, 1.12, 0.39, -2.6, -0.18, -0.3, 0.39, -1.44, -0.46, -1.86, 0.07, -1.1, -0.2, 0.15, -0.03, -1.15, 0.33, -0.9, -0.91, -0.69, -1.76, -0.78, -1.2, -0.89, -0.94, 0.5, -1.25, -0.86, -0.22, 1.24, 0.22, -1.04, 0.26, 0.16, -0.26, -0.63, 0.17, 1.04, -2.59, 0.9, 1.42, -0.66, -0.26, -0.31, -0.25, -0.16, -0.5, -0.01, -0.11, 1.18, -0.2, -0.42, 0.74, 0.71, -0.01, 0.13, 0.18, -0.27, -1.22, -0.6, 0.37, -0.17, -0.44, -1.05, -0.59, 0.89, -0.7, 0.68, 0.2, -0.42, -0.28, -0.66, 0.08, -1.01, -0.42, -0.06, 0.83, -0.69, 1.66, -2.38, -2.1, 0.53, -0.31, 0.19, 0.21, 1.26, -0.37, 0.22, -1.78, -0.89, -0.47, -1.82, -0.74, 0.13, -1.4, 0.19, -0.89, 1.2, -0.15, -0.47, 0.4, 0.47, 1.59, -0.4, -0.42, -0.7, -1.64, -0.72, 1.22, 0.56, -1.53, 0.54, -0.17, 0.51, 0.84, 0.09, -2.3, -0.51, 0.49, -0.35], "report": "Means over 124 cells, each ± its standard error. Learned potentials melted, quenched and relaxed them, and r²SCAN relaxed their middles further.\nLeft out: 4 because the gap was under 0.2 eV.\nThreshold shift from the blank: −0.26 ± 0.08 V. Single cells scatter by 0.87 V, with quartiles of −0.71, −0.25 and +0.28 V.\nThat is a dipole of −0.09 ± 0.03 D for each added cation, counted positive where the hafnia's side is positive.\nFrom the stack with no layer, the shift would be +0.01 ± 0.08 V. The check against measurements didn't settle which zero is better. The two zeros give opposite signs here.\nFormal ionic charges on the same atoms, with no electronic screening, would give −0.34 ± 0.32 V from the blank.\nIn 4 of the cells, HSE06 at fixed atoms moves the shift by +0.01 ± 0.02 V. That isn't included.\nNo measured shift was compared for Lu.\nMeasured with Sc alone, in other stacks: −0.05 V for a whole film of its oxide, with fixed charge taken out (Adachi et al., ECS Transactions 11(4), 157, 2007).\nLu: effective coordination number 5.1, with Lu–O bonds of 2.20 Å. Of its oxygens, 46% also bind Si and 59% Hf. Its depths have a standard deviation of 2.0 Å.\nSc: effective coordination number 4.8, with Sc–O bonds of 2.07 Å. Of its oxygens, 43% also bind Si and 56% Hf. Its depths have a standard deviation of 1.9 Å.\nAgainst the stack with no layer, Si–O–Si bridges change by −3.1 ± 0.2 a cell, and oxygens on just one Si by +6.3 ± 0.4. Against the blank, whose HfO₂ itself opens about two bridges, they change by −1.1 ± 0.2 and +2.2 ± 0.4.\nThickness added to the stack with no layer: +2.39 ± 0.02 Å. The melt was held 2.45 Å taller, by an assumed 33.8 Å³ for each added cation with its oxygen, so this thickness mostly repeats an input.\nGap of the whole slab: 4.90 ± 0.04 eV, against 5.10 in the blank. It is r²SCAN's mean of 3.86 eV, plus the 1.04 eV that HSE06 adds in 4 of the cells.\nIn r²SCAN the highest filled state lies 92% on O, with 25% in the two unmelted outer layers. In r²SCAN the lowest empty state lies 43% on O, 43% on Hf, 7% on Sc, with 59% in the two unmelted outer layers. A state's shares are as our DFT code divides it among the atoms, and another division would give other shares.\nEnergy to take in a cation from Lu₂O₃ (space group 206, relaxed in r²SCAN in VASP) and Sc₂O₃ (space group 206, relaxed in r²SCAN in VASP): +0.22 ± 0.03 eV. It includes what the fast quench leaves in the glass.\nr²SCAN's root mean square force on the melted atoms was 0.20 eV/Å before it relaxed them. The largest force left in a cell has a median of 0.10 eV/Å, and is at most 1.27.", "run_times": ["melt and quench of 2 cells with the learned potential PET-MAD, 64 runs (164 atoms): 2,024 to 5,140 s each on 4 vCPUs (AMD EPYC, Intel Xeon).", "r²SCAN relaxation in our DFT code, 128 runs (164 atoms): 130 to 1,020 s each on 16 vCPUs (AMD EPYC, Intel Xeon).", "HSE06 single point in our DFT code, 4 runs (164 atoms): 425 to 596 s each on 16 vCPUs (AMD EPYC)."]}